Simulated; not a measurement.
{"formula": "Co2Si(P2O7)2", "space_group": "C2/c", "property": "relaxed structure and formation energy", "method": {"name": "r²SCAN+U (U = 2.3 eV on Co)", "program": "dft", "known_error": "On oxides and halides with a U in our tests, it missed measured formation enthalpies by 0.03 eV per atom and volumes by 1% on average. Its competing phases and elements may have used one too. Put on one zero, their energies agreed within 0.13 meV per atom in nine of ten, but about one magnetic run in fifty ended in another state."}, "notes": ["A learned potential took the relaxation's first steps, and DFT finished it. No distortion of lower symmetry was looked for, except any that an order of spins or orbitals brings, so the crystal may be unstable against one.", "The hull is built from a list of measured and predicted phases of these elements, in the same method. Most of those were relaxed by a learned potential and then loosely by DFT, which in a few left the potential's cell as it was.", "The energies of the metals with a U, and of O₂, F₂ and Cl₂, each have a shift that is fitted to measured formation enthalpies.", "A label such as P1 counts that element's sites, in the structure's order.", "Our list of phases has no other structure of this formula, so none was compared.", "In our tests on oxides, the gap in r²SCAN with a U missed measured ones by 0.5 eV on average, and was about as often too wide as too narrow.", "r²SCAN+U can choose the wrong magnetic order, or give one to a crystal that really has none."], "caution": "Some of these results are doubtful; see the notes after them.", "structure": {"cell": {"a": 16.95, "b": 4.956, "c": 12.269, "beta": 103.25}, "sites": [["Co", "8f", 0.2466, 0.1489, 0.1305], ["Si", "4e", 0, 0.8418, 0.25], ["P", "8f", 0.1249, 0.3658, 0.6339], ["P", "8f", 0.1359, 0.1682, 0.414], ["O", "8f", 0.0445, 0.3488, 0.6762], ["O", "8f", 0.0644, 0.0321, 0.33], ["O", "8f", 0.094, 0.2194, 0.516], ["O", "8f", 0.1426, 0.3449, 0.1179], ["O", "8f", 0.1538, 0.4311, 0.3663], ["O", "8f", 0.1924, 0.1962, 0.7039], ["O", "8f", 0.2048, 0.0269, 0.953]], "relaxed_in": "r²SCAN+U (U = 2.3 eV on Co)", "before_relaxation": {"source": "a measured one from the Crystallography Open Database", "space_group": "C2/c", "cell": {"a": 16.897, "b": 4.944, "c": 12.295, "beta": 103.42}, "sites": [["Co", "8f", 0.2467, 0.1499, 0.1298], ["Si", "4e", 0, 0.8439, 0.25], ["P", "8f", 0.1247, 0.3656, 0.6342], ["P", "8f", 0.1354, 0.1691, 0.4148], ["O", "8f", 0.0443, 0.3469, 0.6767], ["O", "8f", 0.0636, 0.0344, 0.3304], ["O", "8f", 0.0936, 0.2209, 0.5163], ["O", "8f", 0.1426, 0.3447, 0.1193], ["O", "8f", 0.1541, 0.431, 0.3676], ["O", "8f", 0.1924, 0.1962, 0.7037], ["O", "8f", 0.2039, 0.0275, 0.9536]]}}, "values": {"formation_energy_eV_per_atom": -2.364, "energy_above_hull_meV_per_atom": 0, "band_gap_eV": 3.75, "gap_is_direct": true, "least_direct_gap_eV": 3.75, "density_g_per_cm3": 3.27, "volume_Å3_per_atom": 11.94, "magnetic_order": "antiferromagnetic", "kind_of_order_is_decided_in_this_method": true, "net_moment_μB_per_formula_unit": 0.0, "dimensions_of_bonding": 3, "is_polar": false, "nearest_neighbours_Å": {"P–O": 1.49, "Si–O": 1.6, "Co–O": 1.99}, "neighbours": {"Co": "6 O at 1.99 to 2.23 Å [CoO₆ octahedron, uneven bonds, angles 79 to 97°]", "Si": "4 O (2 at 1.60 and 2 at 1.61 Å) [SiO₄ tetrahedron]", "P1 and P2": "4 O at 1.49 to 1.60 Å", "O1 and O2": "1 P at 1.55 to 1.57 Å and 1 Si at 1.60 to 1.61 Å (P–O–Si 141 to 169°)", "O3": "2 P at 1.59 and 1.60 Å (132° apart)", "O4 and O5": "1 P at 1.49 Å and 1 Co at 1.99 to 2.00 Å (P–O–Co 131 to 136°)", "O6 and O7": "1 P at 1.51 to 1.52 Å and 2 Co at 2.17 to 2.23 Å"}, "shortest_distances_of_other_pairs_Å": {"Co–Co": 3.38}, "lowest_mixture_of_other_formulas": [{"formula": "CoP2O6", "space_group": "C2/c", "share_of_atoms": 0.343, "formation_energy_eV_per_atom": -2.231, "structure_is_from": "the Materials Project"}, {"formula": "Si5O(PO4)6", "space_group": "R-3", "share_of_atoms": 0.343, "formation_energy_eV_per_atom": -2.706, "structure_is_from": "the Materials Project"}, {"formula": "Co2P2O7", "space_group": "P2_1/c", "share_of_atoms": 0.314, "formation_energy_eV_per_atom": -2.133, "structure_is_from": "the Materials Project"}], "energy_above_that_mixture_meV_per_atom": -1}, "measured": ["Measured at an unlisted temperature: a = 16.897 Å, b = 4.944 Å, c = 12.295 Å and β = 103.42° (Glaum and Schmidt, Acta Crystallographica C, 1996; COD 2004765). The relaxed volume is 0.4% larger. In the measured cell, the relaxed fractional coordinates put every atom within 0.02 Å of its measured place.", "Measured: volume 11.89 Å³/atom (293 K, diffraction)."], "notes_on_the_results": {"notes": ["Through its 6 O, Co shares an edge with 1 Co, and corners with 2 Co (Co–O–Co 120°) and 6 P. Through its 4 O, Si shares corners with 4 P. Through its 4 O, each P shares corners with 3 Co, 1 Si and 1 P (P–O–P 132°).", "The formation energy is relative to Co's fitted energy, diamond Si, black P (measured enthalpies usually start from red P or else from white P, which lies higher) and O₂'s fitted energy.", "The relaxed crystal is itself among the listed phases, one from the Materials Project, and the Materials Project or the COD lists a sample in its space group.", "Occupations of the d shells' natural orbitals, out of 1 for each spin, with U = 2.3 eV on Co: Co, majority 1.00 × 4, 0.99 and minority 1.00 × 2, 0.11, 0.07, 0.04.", "The electrons with a U may settle in several states, and this is the lowest that a search found in this cell.", "The band gap is direct, at the zone-boundary point k = (0.5, 0.5, −0.5). Here k is in the reciprocal axes of the conventional cell."]}, "run_times": {"relaxation_and_ground_state": ["The learned potential PET-OMat, first guess at the structure, which DFT may not use (42 atoms): 14 s on 4 vCPUs (Intel Xeon).", "r²SCAN+U single point, 5 runs (42 atoms, spin-polarised): from 18 s (15 k-points, light settings) to 90 s (24 k-points, light settings) on 4 vCPUs, summing to 4.0 min.", "r²SCAN+U single point, 3 runs (spin-polarised): from 4 s (42 atoms, 25 k-points) to 5 s (84 atoms, 12 k-points, light settings) on one H100 GPU, summing to 13 s.", "r²SCAN+U single point, 16 runs: from 6 s (42 atoms, 25 k-points, light settings) to 2.0 min (42 atoms, 96 k-points, spin-polarised) on 16 vCPUs, summing to 8.2 min.", "r²SCAN+U search for the lowest filling of the orbitals, 2 runs (42 atoms, 9 k-points, spin-polarised, light settings): 98 s to 7.7 min each on 4 vCPUs.", "r²SCAN+U relaxation (42 atoms, 25 k-points, spin-polarised, 8 steps): 28 s on 16 vCPUs (AMD EPYC).", "r²SCAN+U single point with band energies (42 atoms, 96 k-points, bands at 106 k-points, spin-polarised): 1.8 min on 16 vCPUs (AMD EPYC).", "r²SCAN+U single point with band energies (42 atoms, 96 k-points, bands at 47 k-points, spin-polarised): 6 s on one H100 GPU.", "Together these used 3.7 vCPU-hours and 19 s of an H100."]}}